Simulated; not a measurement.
{"formula": "CaCu3P2", "space_group": "C2/m", "property": "relaxed structure and formation energy", "method": {"name": "r²SCAN", "program": "dft", "known_error": "On compounds other than oxides and halides in our tests, it missed measured formation enthalpies by 0.06 eV per atom and volumes by 1.6% on average. Its competing phases and elements may have used any of our builds. Put on one zero, their energies agreed within 0.13 meV per atom in nine of ten, but about one magnetic run in fifty ended in another state."}, "notes": ["A learned potential took the relaxation's first steps, and DFT finished it. No distortion of lower symmetry was looked for, except any that an order of spins or orbitals brings, so the crystal may be unstable against one.", "The hull is built from a list of measured and predicted phases of these elements, in the same method. Most of those were relaxed by a learned potential and then loosely by DFT, which in a few left the potential's cell as it was.", "In our tests the cohesive energies of 22 transition metals missed by 0.4 eV per atom on average, and a compound carries its elements' errors in proportion.", "The states at the Fermi level are averaged over about 0.1 eV.", "A label such as Cu1 counts that element's sites, in the structure's order.", "The formation energy is relative to fcc Ca, fcc Cu and black P (measured enthalpies usually start from red P or else from white P, which lies higher).", "Our list of phases has no other structure of this formula, so none was compared."], "values": {"formation_energy_eV_per_atom": -0.572, "energy_above_hull_meV_per_atom": 8, "cohesive_energy_eV_per_atom": 3.99, "band_gap_eV": 0.0, "states_at_fermi_level_per_eV_per_atom": 0.17, "unenhanced_sommerfeld_coefficient_mJ_per_K2_per_mol_of_atoms": 0.4, "density_g_per_cm3": 5.4, "volume_Å3_per_atom": 15.0, "magnetic_order": "none", "dimensions_of_bonding": 3, "is_polar": false, "nearest_neighbours_Å": {"P–P": 2.3, "Cu–P": 2.31, "Ca–P": 2.94}, "neighbours": {"Ca": "7 P at 2.94 to 3.05 Å", "Cu1": "3 P (2 at 2.32 and 1 at 2.34 Å) and 7 Cu (1 at 2.59, 4 at 2.72 and 2 at 2.75 Å)", "Cu2": "4 P (1 at 2.31, 1 at 2.36 and 2 at 2.60 Å) and 5 Cu (1 at 2.51, 2 at 2.58 and 2 at 2.72 Å) [CuP₄ tetrahedron, uneven bonds, angles 96 to 117°]", "Cu3": "3 P (1 at 2.31 and 2 at 2.37 Å) and 6 Cu at 2.51 to 2.85 Å [1 more P at 3.19 Å]", "P1": "6 Cu at 2.31 to 2.60 Å and 3 Ca (1 at 2.94 and 2 at 2.95 Å)", "P2": "1 P at 2.30 Å, 4 Cu (1 at 2.31, 2 at 2.32 and 1 at 2.36 Å) and 4 Ca (2 at 3.04 and 2 at 3.05 Å)"}, "shortest_distances_of_other_pairs_Å": {"Ca–Cu": 3.11, "Ca–Ca": 3.88}, "lowest_mixture_of_other_formulas": [{"formula": "CaCu4P2", "space_group": "P4_2/mnm", "share_of_atoms": 0.7, "formation_energy_eV_per_atom": -0.514, "structure_is_from": "the Materials Project"}, {"formula": "Ca2Cu3P4", "space_group": "Ibam", "share_of_atoms": 0.3, "formation_energy_eV_per_atom": -0.733, "structure_is_from": "OQMD"}], "energy_above_that_mixture_meV_per_atom": 8}, "structure": {"cell": {"a": 14.575, "b": 3.881, "c": 7.002, "beta": 114.66}, "sites": [["Ca", "4i", 0.1507, 0, 0.0667], ["Cu", "4i", 0.0457, 0, 0.3758], ["Cu", "4i", 0.3141, 0, 0.5624], ["Cu", "4i", 0.404, 0, 0.3248], ["P", "4i", 0.1917, 0, 0.6902], ["P", "4i", 0.4813, 0, 0.8231]], "relaxed_in": "r²SCAN", "before_relaxation": {"source": "a calculated one from the Alexandria database", "space_group": "C2/m", "cell": {"a": 14.702, "b": 3.908, "c": 7.048, "beta": 114.88}, "sites": [["Ca", "4i", 0.151, 0, 0.067], ["Cu", "4i", 0.0461, 0, 0.3753], ["Cu", "4i", 0.3142, 0, 0.5628], ["Cu", "4i", 0.4028, 0, 0.3206], ["P", "4i", 0.1924, 0, 0.6922], ["P", "4i", 0.4818, 0, 0.8248]]}}, "notes_on_the_results": {"notes": ["Through its 7 P, Ca shares faces with 3 Ca, edges with 4 Ca and 8 Cu, and corners with 18 Cu. Through its 3 P, Cu1 shares edges with 2 Ca and 2 Cu, and corners with 7 Ca and 7 Cu (Cu–P–Cu 71 to 113°). Through its 4 P, Cu2 shares edges with 3 Ca and 5 Cu, and corners with 7 Ca and 8 Cu (Cu–P–Cu 96 to 137°). Through its 3 P, Cu3 shares edges with 3 Ca and 1 Cu, and corners with 4 Ca and 11 Cu (Cu–P–Cu 71 to 137°).", "The relaxed crystal is itself among the listed phases, one from Alexandria.", "No lower state came from starting with parallel spins.", "Its electrons could fill whole bands, but these overlap the next by at least 1.14 eV."]}, "run_times": {"relaxation_and_ground_state": ["The learned potential PET-MAD, first guess at the structure, which DFT may not use (12 atoms): 12 s on 4 vCPUs (AMD EPYC).", "r²SCAN single point, 2 runs (12 atoms): 12 s (48 k-points, spin-polarised) and 15 s (200 k-points, light settings) on 4 vCPUs (AMD EPYC).", "r²SCAN single point, 3 runs (12 atoms): from 8 s (200 k-points, spin-polarised, light settings) to 12 s (525 k-points) on 16 vCPUs (AMD EPYC), summing to 30 s.", "r²SCAN relaxation (12 atoms, 240 k-points, 5 steps): 13 s on 16 vCPUs (AMD EPYC).", "r²SCAN single point with band energies (12 atoms, 240 k-points, bands at 372 k-points): 19 s on 16 vCPUs (AMD EPYC).", "Together these used 19 vCPU-minutes."]}}